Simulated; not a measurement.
{"guest": "Mg", "face": "Ni(111)", "about": "Mg in place of Ni, from the face inwards. That bears on whether it gathers at the face of a growing film of Ni, or is buried in it.", "method": "Plane-wave PAW DFT in VASP 6.6.1, with its usual datasets at 450 eV. rev-vdW-DF2 made the structures, from the proposals of the learned potential PET-MAD. RPBE, BEEF-vdW and r²SCAN+rVV10 are single points on those, with all lengths scaled to each one's own lattice. The face is an ideal one, in a small cell with no other defect, and energies are electronic unless they say otherwise. The slab is Ni54, 10.1 Å thick with its lowest 18 atoms held, in a cell of 0.48 nm² by 23.6 Å. Its k-mesh is 3×3 for structures and 5×5 for energies, which are extrapolated from a Gaussian smearing of 0.2 eV, and have a dipole correction. The slab is a ferromagnet in every run, and rev-vdW-DF2's nonlocal term has its form for spin. Against rev-vdW-DF2's, lengths are +1.8% in RPBE, +1.2% in BEEF-vdW, -0.6% in r²SCAN+rVV10. The guest is counted from solid Mg, and the atom that it replaces from ferromagnetic solid Ni.", "search": "One Ni atom was replaced in each of 3 of its planes. At each site, PET-MAD relaxed 32 starts up to 1.5 Å off the site, and DFT the lowest one or two that stayed within 2.4 Å of it and left the other atoms on theirs. Any structure in which whole planes of the film had slid was set aside, even if lower, since these values are for the unfaulted film. The guest may be lower between the atoms, on top of the face, or where a neighbour has filled the site, none of which is sought here, and nor is any barrier.", "known_errors": ["Our check against measurements, mostly quoted ones, had only lone atoms in pure metals, with no halogen and only two on a lattice site. It added the interstitials' zero-point energies. For the deepest H's energy against the enthalpy of solution in the bulk, in 14 cases (H), rev-vdW-DF2 was off by a mean 0.11 eV (24% of their mean size), and by 21% in the changes between them, which met our mark. The first figure is 42% in RPBE, 52% in BEEF-vdW and 23% in r²SCAN+rVV10. For the face's state against the deepest, beside the enthalpy of segregation, in 15 cases (C, S, Si and H), rev-vdW-DF2 was off by a mean 0.29 eV (23% of their mean size), and by 56% in the changes between them, which missed our mark. The first figure is 25% in RPBE, 25% in BEEF-vdW and 30% in r²SCAN+rVV10. Those on a lattice site were off by 0.70 eV (50%) and 0.75 eV (79%), against measurements that we had marked beforehand as weak.", "In random samples, the differences between a case's states and tops moved by a mean 0.01 eV (1% of their mean size) and at most 0.10 eV, in 174 cases, with two more k-points each way in rev-vdW-DF2. Lone atoms' formation energies then moved by a mean 0.01 eV (1% of their mean size) and at most 0.14 eV, in 171 cases. The Bader charges' grid wasn't tested.", "Our DFT code, a second code with its own datasets, differed on the energies between states and tops by a mean 0.02 eV (1% of their mean size) and at most 0.14 eV, in 122 cases, and in r²SCAN+rVV10 by a mean 0.02 eV (1% of their mean size) and at most 0.15 eV, in 122 cases. It didn't repeat the formation energies.", "On lattice sites, a larger slab moved those differences in rev-vdW-DF2 by a mean 0.11 eV (13% of their mean size) and at most 0.53 eV, in 18 cases, and the formation energies by a mean 0.09 eV (5% of their mean size) and at most 0.59 eV, in 20 cases.", "Between the atoms, a larger slab moved those differences in rev-vdW-DF2 by a mean 0.08 eV (4% of their mean size) and at most 0.37 eV, in 9 cases, and the formation energies by a mean 0.05 eV (4% of their mean size) and at most 0.20 eV, in 9 cases.", "With three times the starts, on the same potential, 1 of 119 states and 1 of 15 tops were new or over 0.05 eV lower."], "sites": [{"site_under_the_outermost_atoms_Å": 0.0, "the_guest_lies": "in the site", "formation_energy_eV": {"rev-vdW-DF2": -1.04, "RPBE": -0.77, "BEEF-vdW": -0.87, "r²SCAN+rVV10": -0.76, "range": "0.28 eV, 33% of their mean size", "signs": "agree"}, "energy_over_that_at_4.0_Å_eV": {"rev-vdW-DF2": -0.92, "RPBE": -0.7, "BEEF-vdW": -0.72, "r²SCAN+rVV10": -0.9, "range": "0.22 eV, 27% of their mean size", "signs": "agree"}, "in_rev-vdW-DF2": {"move_off_the_site_Å": 0.65, "height_over_the_clean_face's_outermost_atoms_Å": 0.65, "nearest_neighbours_Å": {"Ni": [2.59, 2.59, 2.59, 2.59, 2.59, 2.59, 2.97, 2.97, 2.97]}, "bader_charge_e": 1.4, "largest_move_of_a_film_atom_Å": 0.04, "change_of_the_cell's_moment_μB": -1.6, "it_and_its_neighbours_Å": "Mg 0.00 0.00 0.65; Ni 1.25 -2.16 -0.02; Ni -2.50 -0.01 -0.02; Ni 1.25 2.17 -0.02; Ni 2.50 -0.01 -0.02; Ni -1.26 -2.16 -0.02; Ni -1.25 2.17 -0.02; Ni -1.22 0.70 -1.96; Ni 1.22 0.70 -1.96; Ni 0.00 -1.41 -1.96"}}, {"site_under_the_outermost_atoms_Å": 2.0, "the_guest_lies": "in the site", "formation_energy_eV": {"rev-vdW-DF2": -0.26, "RPBE": -0.21, "BEEF-vdW": -0.29, "r²SCAN+rVV10": -0.07, "range": "0.22 eV, 106% of their mean size", "signs": "agree"}, "energy_over_that_at_4.0_Å_eV": {"rev-vdW-DF2": -0.14, "RPBE": -0.14, "BEEF-vdW": -0.14, "r²SCAN+rVV10": -0.21, "range": "0.07 eV, 44% of their mean size", "signs": "agree"}, "in_rev-vdW-DF2": {"move_off_the_site_Å": 0.05, "height_over_the_clean_face's_outermost_atoms_Å": -1.95, "nearest_neighbours_Å": {"Ni": [2.49, 2.49, 2.49, 2.49, 2.49, 2.49, 2.51, 2.51, 2.51, 2.54, 2.54, 2.54]}, "bader_charge_e": 1.5, "largest_move_of_a_film_atom_Å": 0.1, "change_of_the_cell's_moment_μB": -2.0, "it_and_its_neighbours_Å": "Mg 0.00 0.00 -1.95; Ni 1.25 -2.16 -1.97; Ni -1.25 -2.16 -1.97; Ni 2.49 0.00 -1.97; Ni -2.49 0.00 -1.97; Ni -1.25 2.16 -1.97; Ni 1.25 2.16 -1.97; Ni 1.26 -0.73 0.10; Ni -1.26 -0.73 0.10; Ni 0.00 1.45 0.10; Ni -1.25 0.72 -4.03; Ni 0.00 -1.45 -4.03; Ni 1.25 0.72 -4.03"}}, {"site_under_the_outermost_atoms_Å": 4.0, "the_guest_lies": "in the site", "formation_energy_eV": {"rev-vdW-DF2": -0.12, "RPBE": -0.08, "BEEF-vdW": -0.15, "r²SCAN+rVV10": 0.14, "range": "0.29 eV, 237% of their mean size", "signs": "differ"}, "in_rev-vdW-DF2": {"move_off_the_site_Å": 0.04, "height_over_the_clean_face's_outermost_atoms_Å": -3.97, "nearest_neighbours_Å": {"Ni": [2.5, 2.5, 2.5, 2.5, 2.5, 2.5, 2.53, 2.53, 2.53, 2.53, 2.53, 2.53]}, "bader_charge_e": 1.5, "largest_move_of_a_film_atom_Å": 0.09, "change_of_the_cell's_moment_μB": -1.9, "it_and_its_neighbours_Å": "Mg 0.00 0.00 -3.97; Ni 1.25 -2.16 -3.99; Ni -1.25 -2.16 -3.99; Ni 2.50 0.00 -3.99; Ni -2.50 0.00 -3.99; Ni 1.25 2.16 -3.99; Ni -1.25 2.16 -3.99; Ni 1.26 -0.72 -1.91; Ni -1.26 -0.72 -1.91; Ni 0.00 1.45 -1.91; Ni -1.25 0.72 -6.05; Ni 0.00 -1.45 -6.05; Ni 1.25 0.72 -6.05"}}], "run_times": ["rev-vdW-DF2 single points on a crystal at several volumes in VASP, 2 runs (1 to 2 atoms): 356 to 495 s each on 16 vCPUs (AMD EPYC).", "RPBE single points on a crystal at several volumes in VASP, 2 runs (1 to 2 atoms): 32 to 41 s each on 16 vCPUs (AMD EPYC).", "BEEF-vdW single points on a crystal at several volumes in VASP, 2 runs (1 to 2 atoms): 380 to 449 s each on 16 vCPUs (AMD EPYC).", "r²SCAN+rVV10 single points on a crystal at several volumes in VASP, 2 runs (1 to 2 atoms): 106 to 168 s each on 16 vCPUs (AMD EPYC).", "a search with the learned potential PET-MAD, 4 runs (54 atoms): 45 to 81 s each on 16 vCPUs (AMD EPYC).", "rev-vdW-DF2 relaxation of a slab in VASP, with the learned potential PET-MAD choosing the steps, 5 runs (54 atoms): 1,808 to 2,705 s each on 16 vCPUs (AMD EPYC, Intel Xeon).", "rev-vdW-DF2 single point on a slab in VASP, with Bader's charges by critic2, 4 runs (54 atoms): 2,074 to 4,289 s each on 16 vCPUs (AMD EPYC, Intel Xeon).", "RPBE, BEEF-vdW and r²SCAN+rVV10 single points on a slab in VASP, 4 runs (54 atoms): 6,563 to 14,018 s each on 16 vCPUs (AMD EPYC, Intel Xeon)."]}